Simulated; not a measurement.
{"formula": "ScRhSb2", "space_group": "P-3m1", "property": "orbital make-up of the electronic states", "method": {"name": "r²SCAN, with Löwdin's projections of the states", "program": "our DFT code", "known_error": "In our tests on 61 crystals, our DFT code and VASP agreed within 0.05 eV on a centre and 1 point on a share nine times in ten, but another choice of orbitals often changes a share by 10 to 60% of itself, and typically moves a centre by 0.1 eV, or by 0.3 for an early metal's d and 0.7 for a metal's p."}, "notes": ["Our DFT code projects the states on free atoms' orbitals, made orthogonal by Löwdin's method, and our own script averages over energy, so counts and shares are approximate.", "A shell's centre is the mean energy of the middle 80% of its filled states, over all its element's atoms, and its marks are the means around their 10% and 90% points. Its count includes its share of the bonds, so a formally empty shell has one too.", "Energies are from the Fermi level, and states are counted down to −12 eV, or −17 for Sc 3d, Sb 5s and Sb 5p. A shell may have gaps between its marks, so its centre is a mean and needn't be a level. Weight in a distant band can pull a mark far out, and the centre too.", "Densities of states are of both spins, and are converged to about 5%, except beside narrow peaks and in dips. Those at the Fermi level are averaged over about 0.1 eV, so beside a steep edge they take in its tail.", "The rest of the states lies in shells that aren't named, such as most elements' outer s, or in no orbital, as between the atoms. Most metals' empty p shells aren't projected on, so their neighbours' counts and shares take in part of that weight.", "The d shell of Sc is wide enough to take in part of the neighbours' states, so its weight in the filled states and at the Fermi level can be too high.", "These states are calculated without spin–orbit coupling, which would split Sb 5p."], "values": {"filled_shells": {"Sc 3d": {"electrons_per_atom": 1.9, "centre_eV": -2.44, "lower_mark_eV": -6.7, "upper_mark_eV": -0.7}, "Rh 4d": {"electrons_per_atom": 8.4, "centre_eV": -3.23, "lower_mark_eV": -5.0, "upper_mark_eV": -1.7}, "Sb 5s": {"electrons_per_atom": 1.6, "centre_eV": -10.09, "lower_mark_eV": -11.3, "upper_mark_eV": -6.9}, "Sb 5p": {"electrons_per_atom": 3.5, "centre_eV": -3.49, "lower_mark_eV": -5.6, "upper_mark_eV": -1.3}}, "states_at_the_fermi_level_per_eV_per_atom": 0.4, "mean_states_per_eV_per_atom_in_ranges_from_the_fermi_level": {"−1.5 to 0 eV": 0.38, "−0.3 to 0 eV": 0.23, "0 to 0.3 eV": 0.54, "0 to 1.5 eV": 0.73}, "shares_at_the_fermi_level_percent": {"Sc 3d": 36, "Rh 4d": 29, "Sb 5p": 23, "Sb 5s": 6, "the rest": 7}, "states_at_the_fermi_level_per_eV_per_atom_of_its_element": {"Sc 3d": 0.57, "Rh 4d": 0.46, "Sb 5s": 0.045, "Sb 5p": 0.18}}, "structure": {"cell": {"a": 4.196, "c": 5.825}, "sites": [["Sc", "1a", 0, 0, 0], ["Rh", "1b", 0, 0, 0.5], ["Sb", "2d", "1/3", "2/3", 0.2932]], "relaxed_in": "r²SCAN", "starting_structure": "a calculated one from the Open Quantum Materials Database"}, "ground_state": {"method": "r²SCAN", "program": "our DFT code", "energy_above_hull_meV_per_atom": 65, "magnetic_order": "none"}, "notes_on_the_results": {"notes": ["Within 1.5 eV of the Fermi level the density of states, per eV and atom and averaged over about 0.1 eV, is highest (1.09) at +0.70 eV. It stays above half of that from +0.18 to +1.08 eV. Within 1.5 eV of the Fermi level it is lowest (0.15) at −0.25 eV."]}, "run_times": {"this_property": ["Our DFT code, r²SCAN single point with density of states (4 atoms, 600 k-points, 3,564-point k-mesh for the density of states): 33 s on 4 vCPUs (Intel Xeon)."]}}